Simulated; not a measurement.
{"formula": "CaO", "space_group": "Fm-3m", "property": "an error bar on a formation energy", "method": {"name": "BEEF-vdW's ensemble, starting from the crystal as relaxed in r²SCAN", "program": "VASP 6.6.1", "settings": {"compare": "elements"}, "run_in": "BEEF-vdW", "as_run": ["Energies in BEEF-vdW, by VASP. Each spread is one standard deviation over its ensemble of functionals, with the structures and densities held.", "The crystal was relaxed again in BEEF-vdW, and its volume grew by 3.5%."], "by_quantity": ["formation energy: BEEF-vdW, with its ensemble's spread"], "in_general": "The crystal, its elements and competing phases are relaxed in BEEF-vdW, a trained functional with an ensemble of variants (Wellendorff et al., 2012). Of our 124 nonmagnetic compounds, 65% had a measured enthalpy within one spread. BEEF-vdW's formation enthalpies were 0.18 eV per atom too shallow for insulators, 0.12 for carbides, nitrides and borides, and about right for intermetallics. The spread misses errors that all variants share, as in NiO. VASP gives the energies, their parts, forces and stresses, and ASE makes the ensemble's members from the parts. Our own scripts step the structures to their minima, take differences between phases, and work out the members' spread and shares."}, "notes": ["Energies in BEEF-vdW, by VASP. Each spread is one standard deviation over its ensemble of functionals, with the structures and densities held.", "It wasn't set against any competing phase."], "values": {"formation_energy_in_BEEF-vdW_in_eV_per_atom": -3.039, "spread_of_the_formation_energy_over_BEEF-vdW's_ensemble_in_eV_per_atom": 0.381}, "structure": {"cell": {"a": 4.795}, "sites": [["Ca", "4a", 0, 0, 0], ["O", "4b", 0.5, 0.5, 0.5]], "relaxed_in": "r²SCAN", "starting_structure": "a measured one from the Crystallography Open Database"}, "notes_on_the_results": {"notes": ["The crystal was relaxed again in BEEF-vdW, and its volume grew by 3.5%.", "Formation energy: −3.039 eV per atom, with a spread of 0.381, from fcc Ca (space group Fm-3m) and O₂ molecules."], "on_the_method": {"uncertainty_of_the_calculation": {"formation energy": "0.38 eV per atom"}}}, "run_times": {"this_calculation": ["VASP, BEEF-vdW single point, 2 runs (2 atoms): 10 s (6×6×6 k-mesh, light settings) and 17 s (9×9×9 k-mesh) on 16 vCPUs (AMD EPYC).", "The learned potential PET-OMat, finite-difference Hessian to precondition DFT's relaxation (2 atoms): 9 s on 4 vCPUs (AMD EPYC).", "VASP, BEEF-vdW relaxation (2 atoms, 6×6×6 k-mesh, 3 steps): 17 s on 16 vCPUs (AMD EPYC).", "VASP, BEEF-vdW single point with its error ensemble, 3 runs: from 15 s (2 atoms, 9×9×9 k-mesh) to 4.4 min (2 atoms, 1 k-point, spin-polarised) on 16 vCPUs, summing to 4.9 min.", "Together these used 91 vCPU-minutes."]}}